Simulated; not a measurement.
{"material": "amorphous In₇₂Mg₂₈ oxide", "family": "amorphous oxide semiconductors", "design": {"base": "In", "second": "Mg", "second_percent": 28, "third": null, "third_percent": 0, "fourth": null, "fourth_percent": 0}, "nominal_atomic_percent": {"In": 30.51, "Mg": 11.86, "O": 57.63}, "method": "One cell of this glass, which learned potentials quenched from the melt and DFT then relaxed. One cell's values scatter about the glass's. Springs kept the hot anions from pairing. So fast a quench leaves more disorder than a real glass has, and the composition may really crystallise or unmix. VASP then calculated the cells in r²SCAN+rVV10 at one k-point, without spin. A cell counts as relaxed if no force is over 0.15 eV/Å. A learned potential proposes how the ions follow a strain or a field, and directions in which it slides are pinned. That can leave one cell's modulus a fifth too high. The moduli are Voigt's averages, an upper bound. Neighbours are counted within 1.32 times the cation's usual distance to its three nearest anions, and their means are over the cations. The mean bond length averages each kind of bond's median. The formation energy is from the elements' crystals and molecules, whose runs had their own cutoff and k-meshes, with no correction. The electrons' responses are plain r²SCAN's. ε∞ is from our DFT code, by perturbation theory on a 3×3×3 mesh, with the cells as VASP had relaxed them. The ions' part of κ is VASP's, with Born charges from a finite field at one k-point. The spectrum is VASP's, of independent electrons on a 3×3×3 mesh, with the empty bands raised by HSE06's shift. Tauc's line is fitted where α is 30,000 to 200,000 per cm, and no gap is given where it ends well below the cells' lowest transitions. The index is at 633 nm, from our DFT code's ε∞, with that spectrum's dispersion.", "check_against_measurements": {"summary": "Against measurements on dense films and bulk glasses of oxides and oxynitrides, this method's mean error, and its root-mean-square error in a change, were: density 1% low and 5% (45 cases); Young's modulus 18% low and 21% (29 cases); index 1% high and 3% (34 cases); dielectric constant κ 3% low and 37% (76 cases); Tauc gap 13% low and 23% (31 cases, and 1 with no value). Over amorphous materials of all sorts, they were 1% high and 2% for 50 bond lengths, and 1% high and 13% for 53 coordination numbers. No formation energy or thermal conductivity was compared. Those cases had ε∞ from VASP's finite field at one k-point, so the index and κ with our DFT code's ε∞ haven't been compared with measurements.", "properties": {"density": {"bar": "met", "least_change_taken_as_resolved": "12%"}, "Young's modulus": {"bar": "missed, with an error in a change of 21% (23% among films), against a bar of 11% and 64% for predicting no change", "least_change_taken_as_resolved": "26%"}, "refractive index": {"bar": "missed, with an error in a change of 4.1% among films, against a bar of 3.5% and 19% for predicting no change", "least_change_taken_as_resolved": "7%"}, "dielectric constant κ": {"bar": "missed, with an error in a change of 37% (45% among films), against a bar of 15% and 90% for predicting no change", "least_change_taken_as_resolved": "57%"}, "mean bond length": {"bar": "missed, with an error in a change of 2.7% among films, against a bar of 2% and 22% for predicting no change", "least_change_taken_as_resolved": "4%"}, "mean coordination number": {"bar": "missed, with an error in a change of 13% (15% among films), against a bar of 10% and 69% for predicting no change", "least_change_taken_as_resolved": "17%"}}}, "atoms_in_the_cell": {"In": 30, "Mg": 11, "O": 56}, "density_g_per_cm3": 6.12, "youngs_modulus_gpa": 87.896, "mean_coordination": 5.341, "mean_bond_length_angstrom": 2.131, "formation_energy_ev_per_atom": -2.006, "static_dielectric_constant": 16.722, "refractive_index": 2.131, "bulk_modulus_gpa": 96.988, "shear_modulus_gpa": 32.579, "electronic_dielectric_constant": 4.253, "hse06_gap_between_levels_at_gamma_ev": 2.143, "failures": [], "structure_from_the_learned_potential": {"cubic_cell_side_angstrom": 10.82, "positions_angstrom": {"In": [[1.869, 7.221, 7.16], [1.12, 1.316, 6.551], [3.01, 2.442, 3.775], [3.98, 6.67, 4.024], [7.02, 9.48, 6.65], [5.51, 10.76, 3.438], [6.284, 3.349, 3.422], [0.926, 4.969, 4.584], [1.356, 7.878, 2.097], [2.493, 0.444, 1.006], [4.116, 4.481, 6.296], [8.603, 3.173, 7.07], [0.198, 2.976, 1.556], [8.212, 3.582, 0.009], [7.448, 5.714, 5.519], [10.118, 9.4, 8.257], [8.976, 8.744, 0.261], [5.34, 1.415, 0.598], [5.696, 9.429, 9.942], [10.78, 1.436, 9.587], [7.77, 8.446, 3.187], [2.748, 9.685, 4.859], [9.137, 5.735, 2.238], [3.501, 4.748, 1.474], [3.457, 6.441, 9.705], [5.076, 1.396, 6.606], [0.283, 6.185, 10.384], [5.767, 4.062, 8.826], [7.851, 6.703, 8.656], [10.285, 8.239, 4.939]], "Mg": [[0.106, 0.086, 3.007], [3.031, 10.301, 8.384], [2.855, 2.706, 9.384], [4.795, 7.758, 7.315], [8.392, 0.831, 1.945], [8.712, 0.455, 5.297], [4.596, 8.33, 1.757], [6.352, 6.094, 0.899], [7.817, 0.918, 8.997], [0.907, 4.358, 7.407], [9.711, 2.946, 4.524]], "O": [[4.675, 5.849, 7.974], [1.446, 1.608, 2.575], [8.548, 10.565, 7.44], [0.968, 10.728, 8.214], [7.552, 4.947, 7.482], [9.673, 10.47, 9.988], [4.153, 3.016, 7.795], [2.159, 6.409, 0.674], [8.524, 9.325, 4.979], [2.76, 4.838, 3.456], [6.441, 0.255, 5.355], [7.369, 4.488, 1.936], [3.58, 0.797, 9.935], [2.234, 5.376, 6.223], [3.137, 0.325, 6.554], [3.585, 0.415, 3.824], [7.508, 8.551, 9.469], [9.066, 2.564, 9.043], [4.828, 6.238, 2.115], [1.466, 5.766, 8.74], [3.117, 8.339, 3.084], [1.218, 2.651, 8.214], [9.787, 7.462, 9.364], [0.697, 10.029, 4.716], [3.802, 4.379, 10.266], [10.03, 4.653, 0.452], [6.76, 2.128, 7.656], [7.76, 7.29, 1.43], [9.392, 1.986, 0.783], [4.942, 7.659, 10.726], [0.785, 7.006, 3.985], [4.495, 10.361, 1.343], [6.594, 1.424, 2.475], [5.763, 8.709, 3.376], [4.348, 2.873, 2.079], [1.569, 2.874, 5.205], [10.405, 4.214, 3.136], [0.007, 7.996, 6.882], [6.336, 2.836, 10.377], [3.048, 8.237, 8.542], [8.94, 9.788, 2.086], [3.485, 7.918, 5.786], [7.093, 5.352, 10.054], [1.462, 2.218, 0.029], [5.412, 5.51, 4.969], [7.809, 3.667, 4.877], [10.374, 7.283, 1.273], [9.869, 1.77, 6.163], [6.817, 7.443, 6.798], [6.831, 0.182, 10.571], [10.23, 4.547, 6.129], [1.09, 9.872, 1.553], [4.77, 2.843, 4.986], [5.237, 9.714, 7.876], [8.674, 6.716, 4.131], [9.409, 1.234, 3.582]]}}, "structure_relaxed_by_dft": {"cubic_cell_side_angstrom": 10.773, "positions_angstrom": {"In": [[1.881, 7.21, 7.13], [1.123, 1.327, 6.542], [2.984, 2.427, 3.762], [3.957, 6.633, 4.029], [7.004, 9.452, 6.673], [5.491, 10.705, 3.435], [6.236, 3.371, 3.43], [0.906, 4.938, 4.594], [1.337, 7.847, 2.084], [2.522, 0.45, 1.075], [4.074, 4.416, 6.256], [8.588, 3.167, 7.043], [0.217, 2.984, 1.564], [8.204, 3.577, 0.0], [7.409, 5.698, 5.51], [10.102, 9.381, 8.222], [8.904, 8.736, 0.249], [5.335, 1.435, 0.603], [5.646, 9.439, 9.978], [10.773, 1.449, 9.583], [7.728, 8.419, 3.189], [2.717, 9.649, 4.798], [9.092, 5.724, 2.226], [3.456, 4.72, 1.461], [3.452, 6.405, 9.66], [5.072, 1.358, 6.625], [0.277, 6.185, 10.335], [5.759, 4.051, 8.777], [7.799, 6.69, 8.627], [10.235, 8.19, 4.911]], "Mg": [[0.02, 0.056, 2.94], [3.046, 10.265, 8.342], [2.878, 2.701, 9.366], [4.778, 7.75, 7.308], [8.301, 0.815, 1.867], [8.687, 0.445, 5.282], [4.586, 8.248, 1.755], [6.309, 6.066, 0.887], [7.823, 0.916, 9.005], [0.91, 4.358, 7.408], [9.592, 2.92, 4.445]], "O": [[4.645, 5.818, 7.911], [1.38, 1.594, 2.616], [8.55, 10.558, 7.396], [1.006, 10.69, 8.198], [7.506, 4.928, 7.465], [9.631, 10.45, 9.941], [4.145, 2.977, 7.774], [2.147, 6.376, 0.673], [8.478, 9.271, 4.987], [2.727, 4.792, 3.44], [6.398, 0.232, 5.345], [7.341, 4.469, 1.929], [3.608, 0.808, 9.912], [2.234, 5.379, 6.201], [3.117, 0.31, 6.471], [3.524, 0.382, 3.646], [7.442, 8.566, 9.381], [9.07, 2.574, 9.002], [4.803, 6.182, 2.122], [1.474, 5.765, 8.715], [3.096, 8.291, 3.061], [1.232, 2.655, 8.213], [9.728, 7.446, 9.312], [0.667, 9.97, 4.645], [3.827, 4.36, 10.217], [10.011, 4.641, 0.453], [6.765, 2.104, 7.631], [7.692, 7.297, 1.414], [9.389, 1.97, 0.769], [4.949, 7.588, 10.673], [0.783, 6.958, 3.963], [4.543, 10.237, 1.258], [6.539, 1.447, 2.482], [5.714, 8.64, 3.407], [4.28, 2.834, 2.033], [1.652, 2.906, 5.265], [10.345, 4.206, 3.139], [0.032, 7.988, 6.85], [6.355, 2.795, 10.295], [3.059, 8.217, 8.52], [8.94, 9.747, 2.099], [3.49, 7.906, 5.764], [7.081, 5.332, 10.022], [1.521, 2.24, 0.073], [5.396, 5.419, 4.911], [7.769, 3.66, 4.877], [10.309, 7.266, 1.264], [9.861, 1.786, 6.095], [6.761, 7.418, 6.771], [6.905, 0.176, 10.643], [10.177, 4.58, 6.154], [1.082, 9.829, 1.489], [4.755, 2.774, 4.962], [5.208, 9.761, 7.889], [8.636, 6.684, 4.116], [9.298, 1.222, 3.541]]}}, "run_times": ["melt and quench on the learned potential PET-MAD-S 1.6, 6 runs (97 to 99 atoms): 2,292 to 5,435 s each on 16 vCPUs (AMD EPYC, Intel Xeon).", "r²SCAN response to a field in our DFT code, 4 runs (97 to 99 atoms): 25 to 31 s each on one H100."]}